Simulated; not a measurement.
{"formula": "FeTa2F12", "space_group": "P-1", "property": "band gap", "method": {"name": "HSE06, without phonons or spin–orbit coupling, but for the values that name the coupling", "program": "dft", "known_error": "In our tests on 44 magnetic insulators of 3d metals, HSE06 missed the measured gap, mostly an edge of absorption, by 0.7 eV on average, and was usually too wide."}, "notes": ["The least direct gap is taken within one spin.", "Excitations within a partly filled d shell can absorb light far below this gap.", "That is with the moments along c, and is only an estimate, since a magnet's band edges may be other states in the two methods.", "Coordinates of k are in the reciprocal axes of the conventional cell.", "The remaining notes are on the crystal's structure and ground state.", "r²SCAN+U+rVV10 can choose the wrong magnetic order, or give one to a crystal that really has none."], "caution": "The crystal's structure or ground state is in some doubt; see the notes after the results.", "values": {"band_gap_eV": 3.77, "gap_type": "indirect", "valence_top_at": "zone-boundary point k = (0.5, 0.5, 0.5)", "conduction_bottom_at": "zone-boundary point k = (0, 0, 0.5)", "least_direct_gap_eV": 3.82, "least_direct_gap_at": "zone-boundary point k = (0, 0.5, 0)", "band_gap_with_spin_orbit_eV": 3.69, "sizes_of_the_largest_moments_within_atomic_spheres_μB": {"Fe": 3.47}}, "structure": {"cell": {"a": 4.951, "b": 5.443, "c": 8.731, "alpha": 74.61, "beta": 90.15, "gamma": 63.06}, "sites": [["Fe", "1a", 0, 0, 0], ["Ta", "2i", 0.2586, 0.517, 0.7266], ["F", "2i", 0.0323, 0.2608, 0.4528], ["F", "2i", 0.0061, 0.7308, 0.8663], ["F", "2i", 0.0719, 0.2655, 0.7994], ["F", "2i", 0.4511, 0.742, 0.0688], ["F", "2i", 0.4515, 0.7441, 0.71], ["F", "2i", 0.4608, 0.7357, 0.3711]], "relaxed_in": "r²SCAN+U+rVV10 (U = 2.5 eV on Fe)", "starting_structure": "a guess, made by putting other elements into another crystal's structure, and relaxing or resizing it with learned potentials"}, "ground_state": {"method": "r²SCAN+U+rVV10", "program": "dft", "energy_above_hull_meV_per_atom": 0, "band_gap_eV": 3.06, "band_gap_with_spin_orbit_eV": 2.98, "magnetic_order": "ferromagnetic", "kind_of_order_is_decided_in_this_method": false}, "notes_on_the_results": {"notes": ["Both edges belong to the minority spin.", "The gap with spin–orbit coupling is HSE06's, less the 0.08 eV that the coupling takes from the gap in r²SCAN+U+rVV10 on this structure.", "The remaining notes are on the crystal's structure and ground state.", "The magnetic order is undecided, since the lowest states are too close to rank with confidence.", "The gap depends on the order: in r²SCAN+U+rVV10 and on the same k-points, another state, with opposed spins and no net moment, has a gap that is 0.05 eV wider."]}, "run_times": {"this_property": ["HSE06 single point with band energies (15 atoms, 32 k-points, bands at 2 k-points, spin-polarised): 62 s on 16 vCPUs (AMD EPYC)."]}}